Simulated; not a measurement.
{"formula": "CaCdSnCl6", "space_group": "P-31c", "property": "orbital make-up of the electronic states", "method": {"name": "r²SCAN+rVV10, with Löwdin's projections of the states", "program": "our DFT code", "known_error": "In our tests on 61 crystals, our DFT code and VASP agreed within 0.05 eV on a centre and 1 point on a share nine times in ten, but another choice of orbitals often changes a share by 10 to 60% of itself, and typically moves a centre by 0.1 eV, or by 0.3 for an early metal's d and 0.7 for a metal's p."}, "notes": ["Our DFT code projects the states on free atoms' orbitals, made orthogonal by Löwdin's method, and our own script averages over energy, so counts and shares are approximate.", "A shell's centre is the mean energy of the middle 80% of its filled states, over all its element's atoms, and its marks are the means around their 10% and 90% points. Its count includes its share of the bonds, so a formally empty shell has one too.", "In our tests against measurement (in arXiv:1505.05245 and arXiv:2007.11150), r²SCAN put the d states of Zn and Cd 1.6 to 3.2 eV too high.", "Energies are from the valence-band top, and states are counted down to −17 eV. A shell may have gaps between its marks, so its centre is a mean and needn't be a level. Weight in a distant band can pull a mark far out, and the centre too.", "The shares of the highest filled and the lowest empty state are means over any states that are degenerate with them. Those within 0.3 eV can differ, since a flatter band nearby can outweigh that state.", "The empty d shell of Ca is projected on for the shares, and not for the counts.", "The d shell of Ca is wide enough to take in part of the neighbours' states, so its weight in the filled states can be too high.", "These states are calculated without spin–orbit coupling, which would split Sn 5p.", "The remaining notes are on the crystal's structure and ground state.", "The gap of a halide in r²SCAN+rVV10 is typically 25 to 35% too narrow, by our tests."], "caution": "Some of these results are doubtful; see the notes after them.", "values": {"filled_shells": {"Cd 4d": {"electrons_per_atom": 10.0, "centre_eV": -7.53, "lower_mark_eV": -7.7, "upper_mark_eV": -7.0}, "Sn 5s": {"electrons_per_atom": 2.0, "centre_eV": -4.35, "lower_mark_eV": -7.4, "upper_mark_eV": -0.2}, "Sn 5p": {"electrons_per_atom": 1.2, "centre_eV": null, "lower_mark_eV": null, "upper_mark_eV": -2.5}, "Cl 3p": {"electrons_per_atom": 5.6, "centre_eV": -2.41, "lower_mark_eV": -4.0, "upper_mark_eV": -1.4}}, "shares_within_0.3_eV_of_the_valence_band_top_percent": {"Cl 3p": 63, "Sn 5s": 31, "Ca 3d": 2, "Cd 4d": 1, "the rest": 3}, "shares_within_0.3_eV_of_the_conduction_band_bottom_percent": {"Sn 5p": 41, "Cl 3p": 12, "Ca 3d": 3, "the rest": 44}, "shares_of_the_highest_filled_state_percent": {"Cl 3p": 64, "Sn 5s": 31, "Cd 4d": 2, "Ca 3d": 1, "the rest": 2}, "shares_of_the_lowest_empty_state_percent": {"Sn 5p": 42, "Cl 3p": 10, "Ca 3d": 4, "the rest": 44}}, "structure": {"cell": {"a": 6.815, "c": 12.186}, "sites": [["Ca", "2c", "1/3", "2/3", 0.25], ["Cd", "2d", "2/3", "1/3", 0.25], ["Sn", "2b", 0, 0, 0], ["Cl", "12i", 0.0107, 0.3547, 0.6273]], "relaxed_in": "r²SCAN+rVV10", "starting_structure": "a calculated one from the Alexandria database"}, "ground_state": {"method": "r²SCAN+rVV10", "program": "our DFT code", "energy_above_hull_meV_per_atom": 38, "magnetic_order": "none"}, "notes_on_the_results": {"notes": ["Part of Sn 5p lies far down, among the s bands, which pull its lower mark down to −14.7 eV, and can pull its centre too, which comes out at −5.18 eV, so neither is given as a value.", "The rest of the states lies in shells that aren't named, such as most elements' outer s, or in no orbital, as between the atoms. At the conduction-band bottom it is so large that the named shells are a poor description. Most metals' empty p shells aren't projected on, so their neighbours' counts and shares take in part of that weight."]}, "run_times": {"this_property": ["Our DFT code, r²SCAN+rVV10 single point with density of states, 2 runs (18 atoms, 75 k-points, 500-point k-mesh for the density of states): 41 to 43 s each on 16 vCPUs (Intel Xeon).", "Of these, the runs added for the analysis of the shells (methods run: r²SCAN+rVV10) used 11 vCPU-minutes.", "Of these, the runs added for the analysis of the band edges (methods run: r²SCAN+rVV10) used 11 vCPU-minutes.", "A calculation may also rest on runs that weren't added for it."]}}